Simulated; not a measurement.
{"formula": "Cs2SnBr6", "space_group": "Fm-3m", "property": "large polarons", "method": {"name": "r²SCAN+rVV10, by Fröhlich's model and Feynman's solution of it, from the band masses, the Born charges and the vibrations at Γ, with the response to a field in r²SCAN", "program": "dft", "known_error": "In our tests on six simple semiconductors and halides, the electrons' coupling lay within 20% of the value that follows from measurements in five (listed by Devreese, arXiv:cond-mat/0004497) and was half of it in CuCl (whose measured phonon we took from memory), and holes, edges of d or f bands and compounds of Pb, Bi or Po weren't tested."}, "notes": ["Spin–orbit coupling is left out. Where an edge is made of the levels of Sn or Br, other than s levels, it can change that carrier's mass severalfold, and the other values change with the mass.", "Masses are in electron masses, at the polar phonons' energy from each band edge, and α is the Fröhlich coupling. The model leaves out short-range forces, which can trap a carrier whatever its α.", "The remaining notes are on the crystal's structure and ground state.", "The gap of a halide in r²SCAN+rVV10 is typically 25 to 35% too narrow, by our tests."], "structure": {"cell": {"a": 10.778}, "sites": [["Cs", "8c", 0.25, 0.25, 0.25], ["Sn", "4a", 0, 0, 0], ["Br", "24e", 0.2434, 0, 0]], "relaxed_in": "r²SCAN+rVV10", "starting_structure": "a calculated one from the Materials Project"}, "values": {"electron_frohlich_coupling": 2.25, "electron_polaron_binding_meV": 35, "electron_polaron_mass_m_e": 0.56, "hole_frohlich_coupling": 4.8, "hole_polaron_binding_meV": 77, "hole_polaron_mass_m_e": 6.4, "mean_longitudinal_polar_phonon_meV": 15}, "ground_state": {"method": "r²SCAN+rVV10", "program": "dft", "energy_above_hull_meV_per_atom": 0, "magnetic_order": "none"}, "notes_on_the_results": {"notes": ["ε∞ is 3.38 and ε₀ is 5.67, and 1/ε∞ − 1/ε₀, as a mean over directions, is 0.120. The longitudinal polar modes that screen most lie between 8 and 28 meV. One mean stands for them only roughly.", "Electrons, at Γ: the conductivity mass is 0.36, and α uses ⟨√m⟩² = 0.36. Summed over the polar modes, α is 2.25, and with a mean phonon of 15 meV the length √(ħ/2mω) is 26.5 Å. The polaron is bound by 34.8 meV, and its mass is 0.56.", "Holes, at Γ: the conductivity mass is 1.5, and α uses ⟨√m⟩² = 1.6, over 3 bands. Summed over the polar modes, α is 4.80, and with a mean phonon of 15 meV the length √(ħ/2mω) is 12.4 Å. The polaron is bound by 77.3 meV, and its mass is 6.4. The bands' mixing, which is left out, would make the polaron heavier. By direction and band, the masses run from about 0.78 to 15 or more, so one mass stands for them only roughly. At 0.58 Å⁻¹ from this edge the band is still within 0.03 eV of it, where even the heaviest fitted mass would put it 0.09 eV away. So the band is flatter along that way than the model takes it to be, or has another valley there, and these carriers' values are rough."]}, "run_times": {"this_property": ["r²SCAN+rVV10 finite-difference Γ-point phonons with their ground state (9 atoms, 4×4×4 k-mesh): 18 s on 16 vCPUs (AMD EPYC).", "r²SCAN DFPT permittivity and Born charges with their ground state (9 atoms, 4×4×4 k-mesh, further k-points of its own for the field's response): 35 s on 4 vCPUs (AMD EPYC).", "r²SCAN+rVV10 single point with band energies (9 atoms, 3×3×3 k-mesh, bands at 49 k-points): 9 s on 4 vCPUs (AMD EPYC).", "Together these used 7.7 vCPU-minutes."]}}